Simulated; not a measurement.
{"formula": "Na3CoF7", "space_group": "Cm", "property": "effective masses", "method": {"name": "r²SCAN+U without spin–orbit coupling or phonons, as the bare bands' conductivity masses, averaged over each edge's carriers at 300 K", "program": "The DFT code and BoltzTraP2 26.3.1"}, "notes": ["A carrier's mass is the harmonic mean over directions.", "The distance to the next band is the least at one k-point, among the states within 0.1 eV of the edge.", "A density-of-states mass is that of one band with both spins which would hold as many carriers.", "The moments are held in their order, which a real crystal may have lost at 300 K. Another order, even of nearly the same energy, can halve or double a heavy mass.", "Values are capped at 50 mₑ. A heavier mass is only rough, and the interpolation's noise can make it far too light.", "These masses can depend strongly on the U, and with the same U two codes differed by a quarter in one of our tests. Real carriers in such a crystal may hop as small polarons, which are left out.", "Coordinates of k are in the reciprocal axes of the conventional cell.", "The remaining notes are on the crystal's structure and ground state.", "In our tests on five chlorides and bromides, the gap in r²SCAN with a U was up to 1.5 eV too narrow. We have tested no fluoride, whose gap may be several eV too narrow.", "r²SCAN+U can choose the wrong magnetic order, or give one to a crystal that really has none."], "caution": "Some of these results are doubtful; see the notes after them.", "values": {"electron_mass_mₑ": 19, "electron_masses_by_direction_mₑ": {"at 18° from the normal to the bc plane": 8.3, "along b": 40, "at 18° from c": "over 50"}, "electron_density_of_states_mass_mₑ": 8.9, "effective_density_of_conduction_states_at_300_K_per_cm3": 6.6e+20, "conduction_bottom_at": "zone-boundary point k = (0, 1, 0)", "distance_to_the_next_conduction_band_of_its_spin_eV": 0.93, "distance_to_the_conduction_bottom_of_the_other_spin_eV": 0.64, "hole_mass_mₑ": 7.0, "hole_masses_by_direction_mₑ": {"at 20° from the normal to the bc plane": 2.3, "at 20° from c": "over 50", "along b": "over 50"}, "hole_density_of_states_mass_mₑ": 13, "effective_density_of_valence_states_at_300_K_per_cm3": 1.2e+21, "valence_top_at": "Γ", "distance_to_the_next_valence_band_of_its_spin_eV": 0.35, "distance_to_the_valence_top_of_the_other_spin_eV": 0.14}, "structure": {"cell": {"a": 7.457, "b": 7.377, "c": 5.632, "beta": 115.81}, "sites": [["Na", "2a", 0, 0, 0], ["Na", "4b", 0.01, 0.2735, 0.5345], ["Co", "2a", 0.4995, 0, 0.0276], ["F", "2a", 0.3496, 0, 0.2107], ["F", "2a", 0.6545, 0, 0.8526], ["F", "2a", 0.979, 0, 0.6097], ["F", "4b", 0.1432, 0.3226, 0.2403], ["F", "4b", 0.3537, 0.1726, 0.8086]], "relaxed_in": "r²SCAN+U (U = 2.3 eV on Co)", "starting_structure": "a calculated one from the Open Quantum Materials Database"}, "ground_state": {"method": "r²SCAN+U", "program": "dft", "energy_above_hull_meV_per_atom": 61, "magnetic_order": "ferromagnetic", "kind_of_order_is_decided_in_this_method": false}, "notes_on_the_results": {"notes": ["Electrons, whose edge lies at the zone-boundary point k = (0, 1, 0): 8.33 mₑ at 18° from the normal to the bc plane, 40.2 along b and 86 at 18° from c, with a harmonic mean of 19.2. Their density-of-states mass, that of one band with both spins which would hold as many carriers as all their valleys do, is 8.87 mₑ. At the edge's own wavevector, the next band of its spin lies 1.19 eV higher. Among the states within 0.1 eV of the edge, that vertical distance falls to about 0.93 eV. The other spin's edge lies about 0.64 eV higher.", "Holes, whose edge lies at Γ: 2.33 mₑ at 20° from the normal to the bc plane, 630 at 20° from c and 2000 along b, with a harmonic mean of 6.96. Their density-of-states mass, that of one band with both spins which would hold as many carriers as all their valleys do, is 13.1 mₑ. At the edge's own wavevector, the next band of its spin lies 0.48 eV lower. Among the states within 0.1 eV of the edge, that vertical distance falls to about 0.35 eV. The other spin's edge lies about 0.14 eV lower.", "The gap of these bands, 0.73 eV, is well under HSE06's, 2.07, but HSE06 can overstate the gaps of such compounds, so either may be the nearer.", "The remaining notes are on the crystal's structure and ground state.", "The magnetic order is undecided, since the lowest states are too close to rank with confidence."], "on_the_method": {"known_error": "We have no test on magnets or on bands as narrow as its electrons' and holes', whose masses depend strongly on the functional and the U, and whose real carriers often hop as small polarons."}}, "run_times": {"this_property": ["r²SCAN+U single point with band energies, 4 runs (11 atoms, 288 k-points, spin-polarised): from 33 s (bands at 109 k-points) to 64 s (bands at 320 k-points) on 16 vCPUs (Intel Xeon), summing to 3.4 min.", "BoltzTraP2, band interpolation and Boltzmann transport (11 atoms, 5 bands, 371 irreducible k-points): 6 s on 4 vCPUs (AMD EPYC).", "Together these used 55 vCPU-minutes."]}}